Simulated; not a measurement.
{"guest": "Ge", "face": "Ti(0001)", "about": "Ge in place of Ti, from the face inwards. That bears on whether it gathers at the face of a growing film of Ti, or is buried in it.", "method": "Plane-wave PAW DFT in VASP 6.6.1, with its usual datasets at 450 eV. rev-vdW-DF2 made the structures, from the proposals of the learned potential PET-MAD. RPBE, BEEF-vdW and r²SCAN+rVV10 are single points on those, with all lengths scaled to each one's own lattice. The face is an ideal one, in a small cell with no other defect, and energies are electronic unless they say otherwise. The slab is Ti42, 11.5 Å thick with its lowest 14 atoms held, in a cell of 0.51 nm² by 25 Å. Its k-mesh is 3×3 for structures and 5×5 for energies, which are extrapolated from a Gaussian smearing of 0.2 eV, and have a dipole correction. The slab's runs have no spin, and each state was tested for a magnet from one start in rev-vdW-DF2. Against rev-vdW-DF2's, lengths are +1.8% in RPBE, +0.7% in BEEF-vdW, +0.6% in r²SCAN+rVV10. The guest is counted from solid Ge, and the atom that it replaces from solid Ti.", "search": "One Ti atom was replaced in each of 3 of its planes. At each site, PET-MAD relaxed 32 starts up to 1.5 Å off the site, and DFT the lowest one or two that stayed within 2.4 Å of it and left the other atoms on theirs. Any structure in which whole planes of the film had slid was set aside, even if lower, since these values are for the unfaulted film. The guest may be lower between the atoms, on top of the face, or where a neighbour has filled the site, none of which is sought here, and nor is any barrier.", "known_errors": ["Our check against measurements, mostly quoted ones, had only lone atoms in pure metals, with no halogen and only two on a lattice site. It added the interstitials' zero-point energies. For the deepest H's energy against the enthalpy of solution in the bulk, in 14 cases (H), rev-vdW-DF2 was off by a mean 0.11 eV (24% of their mean size), and by 21% in the changes between them, which met our mark. The first figure is 42% in RPBE, 52% in BEEF-vdW and 23% in r²SCAN+rVV10. For the face's state against the deepest, beside the enthalpy of segregation, in 15 cases (C, S, Si and H), rev-vdW-DF2 was off by a mean 0.29 eV (23% of their mean size), and by 56% in the changes between them, which missed our mark. The first figure is 25% in RPBE, 25% in BEEF-vdW and 30% in r²SCAN+rVV10. Those on a lattice site were off by 0.70 eV (50%) and 0.75 eV (79%), against measurements that we had marked beforehand as weak.", "In random samples, the differences between a case's states and tops moved by a mean 0.01 eV (1% of their mean size) and at most 0.10 eV, in 174 cases, with two more k-points each way in rev-vdW-DF2. Lone atoms' formation energies then moved by a mean 0.01 eV (1% of their mean size) and at most 0.14 eV, in 171 cases. The Bader charges' grid wasn't tested.", "Our DFT code, a second code with its own datasets, differed on the energies between states and tops by a mean 0.02 eV (1% of their mean size) and at most 0.14 eV, in 122 cases, and in r²SCAN+rVV10 by a mean 0.02 eV (1% of their mean size) and at most 0.15 eV, in 122 cases. It didn't repeat the formation energies.", "On lattice sites, a larger slab moved those differences in rev-vdW-DF2 by a mean 0.11 eV (13% of their mean size) and at most 0.53 eV, in 18 cases, and the formation energies by a mean 0.09 eV (5% of their mean size) and at most 0.59 eV, in 20 cases.", "Between the atoms, a larger slab moved those differences in rev-vdW-DF2 by a mean 0.08 eV (4% of their mean size) and at most 0.37 eV, in 9 cases, and the formation energies by a mean 0.05 eV (4% of their mean size) and at most 0.20 eV, in 9 cases.", "With three times the starts, on the same potential, 1 of 119 states and 1 of 15 tops were new or over 0.05 eV lower."], "sites": [{"site_under_the_outermost_atoms_Å": 0.0, "the_guest_lies": "in the site", "formation_energy_eV": {"rev-vdW-DF2": -2.24, "RPBE": -2.11, "BEEF-vdW": -2.17, "r²SCAN+rVV10": -2.46, "range": "0.35 eV, 16% of their mean size", "signs": "agree"}, "energy_over_that_at_4.5_Å_eV": {"rev-vdW-DF2": -0.61, "RPBE": -0.72, "BEEF-vdW": -0.73, "r²SCAN+rVV10": -0.74, "range": "0.13 eV, 19% of their mean size", "signs": "agree"}, "in_rev-vdW-DF2": {"move_off_the_site_Å": 0.23, "height_over_the_clean_face's_outermost_atoms_Å": 0.23, "nearest_neighbours_Å": {"Ti": [2.84, 2.84, 2.84, 2.85, 2.85, 2.85, 2.91, 2.91, 2.91]}, "bader_charge_e": -1.41, "largest_move_of_a_film_atom_Å": 0.11, "it_and_its_neighbours_Å": "Ge 0.00 0.00 0.23; Ti -0.52 -2.78 -0.06; Ti 2.66 0.95 -0.06; Ti -2.15 1.84 -0.06; Ti 2.13 -1.87 -0.04; Ti -2.69 -0.90 -0.04; Ti 0.56 2.78 -0.04; Ti 1.61 -0.33 -2.17; Ti -1.09 -1.22 -2.17; Ti -0.52 1.56 -2.17"}}, {"site_under_the_outermost_atoms_Å": 2.2, "the_guest_lies": "in the site", "formation_energy_eV": {"rev-vdW-DF2": -1.34, "RPBE": -1.15, "BEEF-vdW": -1.19, "r²SCAN+rVV10": -1.46, "range": "0.31 eV, 24% of their mean size", "signs": "agree"}, "energy_over_that_at_4.5_Å_eV": {"rev-vdW-DF2": 0.29, "RPBE": 0.24, "BEEF-vdW": 0.26, "r²SCAN+rVV10": 0.26, "range": "0.05 eV, 19% of their mean size", "signs": "agree"}, "in_rev-vdW-DF2": {"move_off_the_site_Å": 0.12, "height_over_the_clean_face's_outermost_atoms_Å": -2.29, "nearest_neighbours_Å": {"Ti": [2.73, 2.73, 2.73, 2.77, 2.77, 2.77, 2.85, 2.85, 2.85, 2.87, 2.87, 2.87]}, "bader_charge_e": -1.62, "largest_move_of_a_film_atom_Å": 0.14, "it_and_its_neighbours_Å": "Ge 0.00 0.00 -2.29; Ti 1.04 1.16 -0.05; Ti -1.53 0.32 -0.05; Ti 0.49 -1.48 -0.05; Ti 0.55 -1.53 -4.53; Ti 1.05 1.25 -4.53; Ti -1.61 0.29 -4.53; Ti -2.13 1.89 -2.20; Ti 2.71 0.90 -2.20; Ti -0.57 -2.79 -2.20; Ti 2.17 -1.87 -2.17; Ti 0.53 2.81 -2.17; Ti -2.70 -0.95 -2.17"}}, {"site_under_the_outermost_atoms_Å": 4.5, "the_guest_lies": "in the site", "formation_energy_eV": {"rev-vdW-DF2": -1.63, "RPBE": -1.39, "BEEF-vdW": -1.44, "r²SCAN+rVV10": -1.72, "range": "0.33 eV, 21% of their mean size", "signs": "agree"}, "in_rev-vdW-DF2": {"move_off_the_site_Å": 0.02, "height_over_the_clean_face's_outermost_atoms_Å": -4.51, "nearest_neighbours_Å": {"Ti": [2.79, 2.79, 2.79, 2.81, 2.81, 2.81, 2.84, 2.84, 2.84, 2.91, 2.91, 2.91]}, "bader_charge_e": -1.67, "largest_move_of_a_film_atom_Å": 0.22, "it_and_its_neighbours_Å": "Ge 0.00 0.00 -4.51; Ti -0.34 1.56 -2.22; Ti -1.19 -1.08 -2.22; Ti 1.53 -0.49 -2.22; Ti -0.55 1.52 -6.80; Ti -1.04 -1.24 -6.80; Ti 1.60 -0.28 -6.80; Ti -2.19 1.81 -4.53; Ti -0.47 -2.80 -4.53; Ti 2.66 0.99 -4.53; Ti -2.76 -0.94 -4.59; Ti 2.19 -1.92 -4.59; Ti 0.56 2.86 -4.59"}}], "doubts": ["Some of these results are doubtful; see the notes after them."], "notes_on_the_results": {"doubts": ["The clean slab is 0.02 eV lower with spin in rev-vdW-DF2, with a moment of 5.1 μB. Every method's energy includes that gain, and the structure wasn't relaxed with it."]}, "run_times": ["rev-vdW-DF2 single points on a crystal at several volumes in VASP, 2 runs (2 atoms): 539 to 756 s each on 16 vCPUs (AMD EPYC).", "RPBE single points on a crystal at several volumes in VASP, 2 runs (2 atoms): 40 to 63 s each on 16 vCPUs (AMD EPYC).", "BEEF-vdW single points on a crystal at several volumes in VASP, 2 runs (2 atoms): 414 to 542 s each on 16 vCPUs (AMD EPYC).", "r²SCAN+rVV10 single points on a crystal at several volumes in VASP, 2 runs (2 atoms): 160 to 207 s each on 16 vCPUs (AMD EPYC).", "a search with the learned potential PET-MAD, 4 runs (42 atoms): 29 to 47 s each on 16 vCPUs (AMD EPYC).", "rev-vdW-DF2 relaxation of a slab in VASP, with the learned potential PET-MAD choosing the steps, 5 runs (42 atoms): 1,529 to 2,107 s each on 16 vCPUs (AMD EPYC).", "rev-vdW-DF2 single point on a slab in VASP, with Bader's charges by critic2, 4 runs (42 atoms): 2,697 to 5,325 s each on 16 vCPUs (AMD EPYC).", "RPBE, BEEF-vdW and r²SCAN+rVV10 single points on a slab in VASP, 4 runs (42 atoms): 7,223 to 22,927 s each on 16 vCPUs (AMD EPYC, Intel Xeon).", "rev-vdW-DF2 test for spin in VASP, 4 runs (42 atoms): 10,215 to 10,992 s each on 16 vCPUs (AMD EPYC, Intel Xeon)."]}